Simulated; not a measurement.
{"formula": "SrFeTi(PO4)3", "space_group": "R3c", "property": "orbital make-up of the electronic states", "method": {"name": "r²SCAN+U (U = 2.5 eV on Fe and 1.4 eV on Ti), with Löwdin's projections of the states", "program": "our DFT code", "known_error": "In our tests on eleven compounds of Cr to Ni, VASP's U, which acts on other orbitals than our DFT code's, gave the d states 1 to 9 points more of the valence edge, in one made the lowest empty state another band's, and moved the d states' centre up by up to 0.4 eV and the anion's p down by up to 0.6 in the five where those were compared, while another choice of orbitals often changes a share by 10 to 60% of itself."}, "notes": ["Our DFT code projects the states on free atoms' orbitals, made orthogonal by Löwdin's method, and our own script averages over energy, so counts and shares are approximate.", "A shell's centre is the mean energy of the middle 80% of its filled states, over all its element's atoms, and its marks are the means around their 10% and 90% points. Its count includes its share of the bonds, so a formally empty shell has one too.", "What a shell has below the lowest energy that is counted, as in the 2s bands of N, O and F, is left out, so its count can be short.", "Energies are from the valence-band top, and states are counted down to −12 eV. A shell may have gaps between its marks, so its centre is a mean and needn't be a level. Weight in a distant band can pull a mark far out, and the centre too.", "The U lowers the filled states of the shell that it acts on and raises the empty ones, so these figures depend on its size.", "The shares of the highest filled and the lowest empty state are means over any states that are degenerate with them. Those within 0.3 eV can differ, since a flatter band nearby can outweigh that state.", "The rest of the states lies in shells that aren't named, such as most elements' outer s, or in no orbital, as between the atoms. Most metals' empty p shells aren't projected on, so their neighbours' counts and shares take in part of that weight.", "The empty d shell of Sr is projected on for the shares, and not for the counts.", "The d shell of Sr is wide enough to take in part of the neighbours' states, so its weight in the filled states can be too high.", "The remaining notes are on the crystal's structure and ground state.", "In our tests on oxides, the gap in r²SCAN with a U missed measured ones by 0.5 eV on average, and was about as often too wide as too narrow.", "r²SCAN+U can choose the wrong magnetic order, or give one to a crystal that really has none."], "values": {"filled_shells": {"Fe 3d": {"electrons_per_atom": 5.6, "centre_eV": -5.68, "lower_mark_eV": -7.7, "upper_mark_eV": -1.8}, "Ti 3d": {"electrons_per_atom": 1.9, "centre_eV": -4.17, "lower_mark_eV": -7.5, "upper_mark_eV": -1.4}, "P 3p": {"electrons_per_atom": 1.0, "centre_eV": -5.2, "lower_mark_eV": -6.8, "upper_mark_eV": -2.5}, "O 2p": {"electrons_per_atom": 5.1, "centre_eV": -2.99, "lower_mark_eV": -6.7, "upper_mark_eV": -0.6}}, "shares_within_0.3_eV_of_the_valence_band_top_percent": {"O 2p": 95, "Fe 3d": 3, "the rest": 2}, "shares_within_0.3_eV_of_the_conduction_band_bottom_percent": {"Ti 3d": 44, "Fe 3d": 42, "O 2p": 9, "P 3p": 1, "the rest": 3}, "shares_of_the_highest_filled_state_percent": {"O 2p": 99, "the rest": 1}, "shares_of_the_lowest_empty_state_percent": {"Fe 3d": 62, "Ti 3d": 28, "O 2p": 6, "P 3p": 1, "the rest": 3}}, "structure": {"cell": {"a": 8.515, "c": 22.605}, "sites": [["Sr", "6a", 0, 0, 0.0006], ["Fe", "6a", 0, 0, 0.1483], ["Ti", "6a", 0, 0, 0.3493], ["P", "18b", -0.0011, 0.2881, 0.2478], ["O", "18b", 0.0386, 0.1935, 0.908], ["O", "18b", 0.0365, 0.2111, 0.1927], ["O", "18b", 0.1616, 0.4649, 0.9706], ["O", "18b", 0.1578, 0.4798, 0.2557]], "relaxed_in": "r²SCAN+U (U = 2.5 eV on Fe and 1.4 eV on Ti)", "starting_structure": "a calculated one from the Materials Project"}, "ground_state": {"method": "r²SCAN+U", "program": "our DFT code", "energy_above_hull_meV_per_atom": 4, "magnetic_order": "antiferromagnetic"}, "run_times": {"this_property": ["Our DFT code, r²SCAN+U single point with density of states, 2 runs (36 atoms, 4×4×4 k-mesh, 8×8×8 k-mesh for the density of states, spin-polarised): 3.9 to 4.2 min each on 16 vCPUs (AMD EPYC).", "Of these, the runs added for the analysis of the shells (methods run: r²SCAN+U) used 63 vCPU-minutes.", "Of these, the runs added for the analysis of the band edges (methods run: r²SCAN+U) used 68 vCPU-minutes.", "A calculation may also rest on runs that weren't added for it."]}}